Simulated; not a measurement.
{"formula": "BaGe2F6", "space_group": "C2/c", "property": "relaxed structure and formation energy", "method": {"name": "r²SCAN", "program": "dft", "known_error": "On oxides and halides in our tests, it missed measured formation enthalpies by 0.07 eV per atom and volumes by 1% on average. Its competing phases and elements may have used any of our builds. Put on one zero, their energies agreed within 0.13 meV per atom in nine of ten, but about one magnetic run in fifty ended in another state."}, "notes": ["A learned potential took the relaxation's first steps, and DFT finished it. No distortion of lower symmetry was looked for, except any that an order of spins or orbitals brings, so the crystal may be unstable against one.", "The hull is built from a list of measured and predicted phases of these elements, in the same method. Most of those were relaxed by a learned potential and then loosely by DFT, which in a few left the potential's cell as it was.", "A label such as F1 counts that element's sites, in the structure's order.", "The formation energy is relative to bcc Ba, diamond Ge and F₂ molecules.", "Our list of phases has no other structure of this formula, so none was compared.", "The gap of a halide in r²SCAN is typically 25 to 35% too narrow, by our tests."], "structure": {"cell": {"a": 11.579, "b": 8.097, "c": 8.505, "beta": 126.75}, "sites": [["Ba", "4e", 0, 0.1492, 0.25], ["Ge", "8f", 0.1665, 0.3982, 0.7481], ["F", "8f", 0.1075, 0.3884, 0.1582], ["F", "8f", 0.141, 0.031, 0.0837], ["F", "8f", 0.1976, 0.3661, 0.5592]], "relaxed_in": "r²SCAN", "before_relaxation": {"source": "a calculated one from the Alexandria database", "space_group": "C2/c", "cell": {"a": 11.443, "b": 8.913, "c": 8.074, "beta": 124.24}, "sites": [["Ba", "4e", 0, 0.1651, 0.25], ["Ge", "8f", 0.1665, 0.4159, 0.7695], ["F", "8f", 0.1126, 0.3904, 0.156], ["F", "8f", 0.1367, 0.0311, 0.0663], ["F", "8f", 0.1973, 0.3571, 0.5695]]}}, "values": {"formation_energy_eV_per_atom": -2.936, "energy_above_hull_meV_per_atom": 60, "cohesive_energy_eV_per_atom": 4.61, "band_gap_eV": 5.0, "gap_is_direct": false, "least_direct_gap_eV": 5.11, "density_g_per_cm3": 4.12, "volume_Å3_per_atom": 17.75, "magnetic_order": "none", "dimensions_of_bonding": 3, "is_polar": false, "nearest_neighbours_Å": {"Ge–F": 1.85, "Ba–F": 2.66}, "neighbours": {"Ba": "10 F at 2.66 to 2.89 Å", "Ge": "3 F (1 at 1.85, 1 at 1.86 and 1 at 1.88 Å) [GeF₃ trigonal pyramid]", "F1": "1 Ge at 1.85 Å and 1 Ba at 2.66 Å", "F2": "1 Ge at 1.88 Å and 2 Ba at 2.70 and 2.89 Å", "F3": "1 Ge at 1.86 Å and 2 Ba at 2.83 and 2.85 Å"}, "shortest_distances_of_other_pairs_Å": {"Ba–Ge": 3.87, "Ge–Ge": 3.87}, "lowest_mixture_of_other_formulas": [{"formula": "BaGeF6", "space_group": "R-3m", "share_of_atoms": 0.889, "formation_energy_eV_per_atom": -3.37, "structure_is_from": "the Materials Project"}, {"formula": "Ge", "share_of_atoms": 0.111}], "energy_above_that_mixture_meV_per_atom": 60}, "notes_on_the_results": {"notes": ["Through its 10 F, Ba shares edges with 4 Ba and 2 Ge, and corners with 6 Ge. Through its 3 F, Ge shares an edge with 1 Ba, and corners with 3 Ba.", "No moments survive from a start with parallel spins.", "The band gap is indirect, from Γ to a point near k = (0.07, 0.57, 0.26). The least direct gap lies at a point near k = (0.27, 0, −0.21). Here k is in the reciprocal axes of the conventional cell."]}, "run_times": {"relaxation_and_ground_state": ["The learned potential PET-MAD, first guess at the structure, which DFT may not use (18 atoms): 16 s on 4 vCPUs (AMD EPYC).", "r²SCAN single point (18 atoms, 32 k-points, spin-polarised): 17 s on 4 vCPUs (AMD EPYC).", "r²SCAN single point (18 atoms, 120 k-points): 8 s on 16 vCPUs (AMD EPYC).", "r²SCAN relaxation (18 atoms, 32 k-points, 7 steps): 11 s on 16 vCPUs (AMD EPYC).", "r²SCAN single point with band energies, 2 runs (18 atoms, 32 k-points): 9 s (bands at 31 k-points) and 28 s (bands at 76 k-points) on 16 vCPUs (AMD EPYC).", "r²SCAN single point with band energies (18 atoms, 32 k-points, bands at 15 k-points): 15 s on 4 vCPUs (AMD EPYC).", "Together these used 18 vCPU-minutes."]}}